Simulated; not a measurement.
{"formula": "Sc2InSe", "space_group": "R3m", "property": "relaxed structure and formation energy", "method": {"name": "r²SCAN", "program": "dft", "known_error": "On compounds other than oxides and halides in our tests, it missed measured formation enthalpies by 0.06 eV per atom and volumes by 1.6% on average. Its competing phases and elements may have used any of our builds. Put on one zero, their energies agreed within 0.13 meV per atom in nine of ten, but about one magnetic run in fifty ended in another state."}, "notes": ["A learned potential took the relaxation's first steps, and DFT finished it. No distortion of lower symmetry was looked for, except any that an order of spins or orbitals brings, so the crystal may be unstable against one.", "The hull is built from a list of measured and predicted phases of these elements, in the same method. Most of those were relaxed by a learned potential and then loosely by DFT, which in a few left the potential's cell as it was.", "In our tests the cohesive energies of 22 transition metals missed by 0.4 eV per atom on average, and a compound carries its elements' errors in proportion.", "The states at the Fermi level are averaged over about 0.1 eV.", "A label such as Sc1 counts that element's sites, in the structure's order.", "Our list of phases has no other structure of this formula, so none was compared."], "caution": "Some of these results are doubtful; see the notes after them.", "structure": {"cell": {"a": 3.644, "c": 23.542}, "sites": [["Sc", "3a", 0, 0, 0], ["Sc", "3a", 0, 0, 0.1936], ["In", "3a", 0, 0, 0.4298], ["Se", "3a", 0, 0, 0.598]], "relaxed_in": "r²SCAN", "before_relaxation": {"source": "a calculated one from the Alexandria database", "space_group": "R3m", "cell": {"a": 3.648, "c": 23.655}, "sites": [["Sc", "3a", 0, 0, 0], ["Sc", "3a", 0, 0, 0.1942], ["In", "3a", 0, 0, 0.4301], ["Se", "3a", 0, 0, 0.5981]]}}, "values": {"formation_energy_eV_per_atom": -1.085, "energy_above_hull_meV_per_atom": 111, "cohesive_energy_eV_per_atom": 4.33, "band_gap_eV": 0.0, "states_at_fermi_level_per_eV_per_atom": 0.56, "unenhanced_sommerfeld_coefficient_mJ_per_K2_per_mol_of_atoms": 1.33, "density_g_per_cm3": 5.22, "volume_Å3_per_atom": 22.56, "magnetic_order": "ferromagnetic", "kind_of_order_is_decided_in_this_method": false, "net_moment_μB_per_formula_unit": 0.12, "dimensions_of_bonding": 3, "is_polar": true, "nearest_neighbours_Å": {"Sc–Se": 2.65, "Sc–In": 3.1}, "neighbours": {"Sc1": "3 Se at 2.65 Å, 3 In at 3.10 Å and 6 Sc at 3.64 Å", "Sc2": "3 Se at 2.69 Å, 3 In at 3.11 Å and 6 Sc at 3.64 Å", "In": "6 Sc (3 at 3.10 and 3 at 3.11 Å) and 6 In at 3.64 Å", "Se": "6 Sc (3 at 2.65 and 3 at 2.69 Å) [SeSc₆ octahedron, angles 85 to 94°]"}, "lowest_mixture_of_other_formulas": [{"formula": "ScIn", "space_group": "P4/mmm", "share_of_atoms": 0.5, "formation_energy_eV_per_atom": -0.556, "structure_is_from": "the Materials Project"}, {"formula": "ScSe", "space_group": "P6_3/mmc", "share_of_atoms": 0.5, "formation_energy_eV_per_atom": -1.836, "structure_is_by_analogy": true}], "energy_above_that_mixture_meV_per_atom": 111}, "notes_on_the_results": {"notes": ["Through its 3 Se, each Sc shares edges with 3 Sc, and corners with 9 Sc (Sc–Se–Sc 85 to 179°). That count leaves out In.", "The formation energy is relative to hcp Sc (ferromagnetic in r²SCAN, unlike the real metal; the moments lower that metal by about 40 meV per Sc atom), tetragonal In and trigonal Se.", "The ScSe in the mixture lies 33 meV per atom below a measured form, which is in space group Fm-3m (COD 1537916).", "The magnetic order is undecided, since the lowest states are too close to rank with confidence. DFT often gives a metal weak moments that the real one lacks, so this one's may not be real."]}, "run_times": {"relaxation_and_ground_state": ["The learned potential PET-MAD, first guess at the structure, which DFT may not use (4 atoms): 13 s on 4 vCPUs (AMD EPYC).", "r²SCAN single point, 8 runs: from 5 s (4 atoms, 432 k-points, light settings) to 40 s (8 atoms, 200 k-points, spin-polarised, light settings) on 4 vCPUs (Intel Xeon), summing to 1.9 min.", "r²SCAN single point (8 atoms, 216 k-points, spin-polarised, light settings): 35 s on 16 vCPUs (Intel Xeon).", "r²SCAN relaxation, 2 runs (4 atoms, 400 k-points, spin-polarised, 6 steps): 34 to 48 s each on 4 vCPUs (Intel Xeon).", "r²SCAN relaxation, 2 runs (4 atoms, 2,700 k-points): 12 s (4 steps) and 70 s (spin-polarised, 6 steps) on 16 vCPUs (Intel Xeon).", "r²SCAN single point with band energies (4 atoms, 2,700 k-points, bands at 267 k-points, spin-polarised): 42 s on 16 vCPUs (Intel Xeon).", "Together these used 57 vCPU-minutes."]}}